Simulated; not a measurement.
{"formula": "Sr2Sn2AsP", "space_group": "P4mm", "property": "orbital make-up of the electronic states", "method": {"name": "r²SCAN+rVV10, with Löwdin's projections of the states", "program": "our DFT code", "known_error": "In our tests on 61 crystals, our DFT code and VASP agreed within 0.05 eV on a centre and 1 point on a share nine times in ten, but another choice of orbitals often changes a share by 10 to 60% of itself, and typically moves a centre by 0.1 eV, or by 0.3 for an early metal's d and 0.7 for a metal's p."}, "notes": ["Our DFT code projects the states on free atoms' orbitals, made orthogonal by Löwdin's method, and our own script averages over energy, so counts and shares are approximate.", "A shell's centre is the mean energy of the middle 80% of its filled states, over all its element's atoms, and its marks are the means around their 10% and 90% points. Its count includes its share of the bonds, so a formally empty shell has one too.", "Energies are from the Fermi level, and states are counted down to −17 eV. A shell may have gaps between its marks, so its centre is a mean and needn't be a level. Weight in a distant band can pull a mark far out, and the centre too.", "Densities of states are of both spins, and are converged to about 5%, except beside narrow peaks and in dips. Those at the Fermi level are averaged over about 0.1 eV, so beside a steep edge they take in its tail.", "The rest of the states lies in shells that aren't named, such as most elements' outer s, or in no orbital, as between the atoms. Most metals' empty p shells aren't projected on, so their neighbours' counts and shares take in part of that weight.", "The empty d shell of Sr is projected on for the shares, and not for the counts.", "The d shell of Sr is wide enough to take in part of the neighbours' states, so its weight at the Fermi level can be too high.", "These states are calculated without spin–orbit coupling, which would split Sn 5p."], "structure": {"cell": {"a": 4.392, "c": 9.026}, "sites": [["Sr", "1a", 0, 0, 0], ["Sr", "1b", 0.5, 0.5, 0.3376], ["Sn", "1a", 0, 0, 0.6244], ["Sn", "1b", 0.5, 0.5, 0.7243], ["As", "1a", 0, 0, 0.3429], ["P", "1b", 0.5, 0.5, 0.9972]], "relaxed_in": "r²SCAN+rVV10", "starting_structure": "a calculated one from the Open Quantum Materials Database"}, "values": {"filled_shells": {"Sn 5s": {"electrons_per_atom": 1.5, "centre_eV": -7.23, "lower_mark_eV": -10.6, "upper_mark_eV": -3.0}, "Sn 5p": {"electrons_per_atom": 2.5, "centre_eV": null, "lower_mark_eV": null, "upper_mark_eV": -0.9}, "As 4s": {"electrons_per_atom": 1.7, "centre_eV": -10.33, "lower_mark_eV": -11.0, "upper_mark_eV": -6.8}, "As 4p": {"electrons_per_atom": 4.4, "centre_eV": -1.98, "lower_mark_eV": -3.9, "upper_mark_eV": -0.8}, "P 3p": {"electrons_per_atom": 4.5, "centre_eV": -2.02, "lower_mark_eV": -4.0, "upper_mark_eV": -0.8}}, "states_at_the_fermi_level_per_eV_per_atom": 0.28, "mean_states_per_eV_per_atom_in_ranges_from_the_fermi_level": {"−1.5 to 0 eV": 0.39, "−0.3 to 0 eV": 0.27, "0 to 0.3 eV": 0.28, "0 to 1.5 eV": 0.22}, "shares_at_the_fermi_level_percent": {"Sn 5p": 42, "As 4p": 19, "P 3p": 17, "Sr 4d": 13, "Sn 5s": 5, "the rest": 3}, "states_at_the_fermi_level_per_eV_per_atom_of_its_element": {"Sr 4d": 0.11, "Sn 5s": 0.045, "Sn 5p": 0.35, "As 4s": 0.003, "As 4p": 0.32, "P 3p": 0.29}}, "ground_state": {"method": "r²SCAN+rVV10", "program": "our DFT code", "energy_above_hull_meV_per_atom": 3, "magnetic_order": "none"}, "notes_on_the_results": {"notes": ["Part of Sn 5p lies far down, among the s bands, which pull its lower mark down to −8.3 eV, and can pull its centre too, which comes out at −3.15 eV, so neither is given as a value.", "Within 1.5 eV of the Fermi level the density of states, per eV and atom and averaged over about 0.1 eV, is highest (0.66) at the lower end of that range. Within 1.5 eV of the Fermi level it is lowest (0.15) at +0.85 eV."]}, "run_times": {"this_property": ["Our DFT code, r²SCAN+rVV10 single point with density of states, 2 runs (6 atoms, 256 k-points, 1,800-point k-mesh for the density of states): 14 to 19 s each on 16 vCPUs (AMD EPYC).", "Of these, the runs added for the analysis of the shells (methods run: r²SCAN+rVV10) used 3.7 vCPU-minutes.", "Of these, the runs added for the analysis of the Fermi level (methods run: r²SCAN+rVV10) used 5.1 vCPU-minutes.", "A calculation may also rest on runs that weren't added for it."]}}